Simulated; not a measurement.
{"formula": "BaSrAg2S2F2", "space_group": "P4mm", "property": "Seebeck coefficient against doping and temperature", "of": {"carriers": "electrons"}, "method": {"name": "Boltzmann equation at a constant relaxation time, on r²SCAN's bands with spin–orbit coupling", "program": "The DFT code and BoltzTraP2 26.3.1", "known_error": "In our only tests with gaps over 1 eV in r²SCAN, on three oxides and TiCoSb, whose gaps reach 2.2 eV, it fell short of all 14 measured coefficients, typically by a third. Our checks add no k-points between the lines that a note describes, so a value can occasionally be off by several times what they show, above all where many bands cross near an edge, as in a supercell."}, "notes": ["Each mass is that of one parabolic band with as many electrons and the same conductivity or Seebeck coefficient.", "The values without an axis are for grains of all orientations side by side.", "While one sign of carrier conducts, the coefficient depends on how the relaxation time changes with energy, and not on its length. The second set of values has scattering in proportion to the density of states, which in doped crystals missed measurements by more, nearly always falling short, and sometimes had the wrong sign.", "The highest power factor is sought among the dopings of 10¹⁷ to 10²¹ per cm³ that give the coefficient the carriers' own sign, and leave the Fermi level within 0.5 eV of the gap.", "Doping only moves the Fermi level in the static crystal's bands, which is crude at 10²¹ per cm³. Phonon drag and polarons are left out, and whether the crystal can be so doped or so heated isn't calculated.", "The remaining notes are on the crystal's structure and ground state.", "r²SCAN puts Cu's and Ag's filled d levels too high, so such a compound's gap is typically 0.6 to 1.1 eV too narrow, and can close."], "caution": "Some of these results are doubtful; see the notes after them.", "structure": {"cell": {"a": 4.155, "c": 9.253}, "sites": [["Ag", "2c", 0.5, 0, 0], ["Ba", "1a", 0, 0, 0.3447], ["Sr", "1b", 0.5, 0.5, 0.666], ["S", "1a", 0, 0, 0.8176], ["S", "1b", 0.5, 0.5, 0.1862], ["F", "2c", 0.5, 0, 0.5192]], "relaxed_in": "r²SCAN", "starting_structure": "a calculated one from the Open Quantum Materials Database"}, "values": {"net_doping_per_cm3": [1e+18, 1e+19, 1e+20, 1e+21], "seebeck_coefficient_microvolt_per_K": {"300 K": [-378, -190, -59, null], "600 K": [-471, -276, -111, null], "900 K": [-527, -331, -152, null]}, "seebeck_coefficient_with_scattering_by_density_of_states_microvolt_per_K": {"300 K": [-329, -145, -28, null], "600 K": [-414, -221, -60, null], "900 K": [-465, -269, -92, null]}, "seebeck_coefficient_by_axis_microvolt_per_K": {"a": {"300 K": [-378, -191, -60, null], "600 K": [-473, -279, -115, null], "900 K": [-532, -336, -159, null]}, "c": {"300 K": [-376, -189, -55, null], "600 K": [-465, -270, -98, null], "900 K": [-511, -314, -128, null]}}, "conductivity_over_relaxation_time_1e18_per_ohm_m_s": {"300 K": [0.066, 0.65, 5.6, null], "600 K": [0.061, 0.6, 5.3, null], "900 K": [0.054, 0.54, 4.8, null]}, "conductivity_over_relaxation_time_by_axis_1e18_per_ohm_m_s": {"a": {"300 K": [0.074, 0.73, 6.3, null], "600 K": [0.068, 0.67, 6.0, null], "900 K": [0.062, 0.61, 5.6, null]}, "c": {"300 K": [0.051, 0.5, 4.2, null], "600 K": [0.046, 0.45, 3.8, null], "900 K": [0.039, 0.38, 3.2, null]}}, "undoped_seebeck_coefficient_microvolt_per_K": {"900 K": -508}, "undoped_seebeck_coefficient_with_scattering_by_density_of_states_microvolt_per_K": {"900 K": -954}, "undoped_seebeck_coefficient_by_axis_microvolt_per_K": {"a": {"900 K": -390}, "c": {"900 K": -1028}}, "undoped_conductivity_over_relaxation_time_1e18_per_ohm_m_s": {"900 K": 0.00014}, "undoped_conductivity_over_relaxation_time_by_axis_1e18_per_ohm_m_s": {"a": {"900 K": 0.00018}, "c": {"900 K": 8e-05}}, "undoped_carriers_of_each_sign_per_cm3": {"900 K": 2000000000000000.0}, "fermi_level_above_the_conduction_band_bottom_eV": {"300 K": [-0.05, 0.02, 0.17, null], "600 K": [-0.15, -0.03, 0.16, null], "900 K": [-0.29, -0.1, 0.12, null]}, "conductivity_mass_in_electron_masses": {"300 K": [0.42, 0.43, 0.5, null], "600 K": [0.47, 0.47, 0.53, null], "900 K": [0.52, 0.52, 0.58, null]}, "seebeck_mass_in_electron_masses": {"300 K": [0.41, 0.41, 0.43, null], "600 K": [0.42, 0.42, 0.44, null], "900 K": [0.43, 0.43, 0.45, null]}, "highest_power_factor_over_relaxation_time_1e10_W_per_m_K2_s": {"300 K": 2.5, "600 K": 6.7, "900 K": 11}, "doping_at_that_power_factor_per_cm3": {"300 K": 2e+19, "600 K": 6e+19, "900 K": 1e+20}, "seebeck_coefficient_at_that_power_factor_microvolt_per_K": {"300 K": -136, "600 K": -141, "900 K": -150}, "gap_of_these_bands_eV": 1.76}, "ground_state": {"method": "r²SCAN", "program": "dft", "energy_above_hull_meV_per_atom": 6, "magnetic_order": "none"}, "notes_on_the_results": {"notes": ["The bands have a gap of 1.76 eV, against a gap of 1.77 eV without spin–orbit coupling.", "Within 0.3 eV of their bottom, the conduction bands have minima at Γ (one valley).", "The sums count the calculated bands' states within 1.2 eV of the band edges, with BoltzTraP2's limit on the Fermi function's argument (fd._FD_XMAX) set to 60. For the second set, our script finds the mean squared velocity at each energy in bins of 0.005 meV, on up to eight randomly shifted k-meshes.", "BoltzTraP2 interpolated the bands from 457 k-points that symmetry leaves distinct, and misses further points near the edges by about 1 meV. The crystal's lattice planes lie up to 9.3 Å apart, so each k-point near a band edge was put on a line of 16 across the zone, at right angles to those planes. As a check, the sums were repeated with lines of half as many, and with a Fourier series that is smoother from one line to the next, each time with other random shifts. That changes the given tables of Seebeck coefficients and conductivities by 1% or less, with a coefficient's size taken as at least 86 μV/K and at most 500.", "The undoped values hang on the gap, and the coefficient above all on the assumption that electrons and holes have the same relaxation time. At 900 K they hold only for a perfect crystal, since a real one's defects can outnumber so few carriers. At 300 and 600 K so few carriers cross the gap that they aren't given.", "A null Seebeck coefficient at one doping is where the Fermi level would lie over 0.5 eV beyond the gap, which wasn't calculated."]}, "run_times": {"this_property": ["r²SCAN+SOC single point with band energies, 3 runs (8 atoms, 64 k-points): from 20 s (bands at 40 k-points) to 34 s (bands at 62 k-points) on 16 vCPUs, summing to 74 s.", "r²SCAN+SOC single point with band energies, 2 runs (8 atoms, 64 k-points): 2.3 min (bands at 160 k-points) and 2.8 min (bands at 159 k-points) on 4 vCPUs (Intel Xeon).", "BoltzTraP2, band interpolation and Boltzmann transport, 3 runs (8 atoms, 10 bands): from 14 s to 14 s (both of those: 457 irreducible k-points) on 4 vCPUs (AMD EPYC), summing to 42 s.", "BoltzTraP2, band interpolation and search for valleys (8 atoms, 10 bands, 144 irreducible k-points): 4 s on 4 vCPUs (AMD EPYC).", "Together these used 43 vCPU-minutes."]}}